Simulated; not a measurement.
{"formula": "CeAg2UO2Te2", "space_group": "P4mm", "property": "effective masses", "method": {"name": "r²SCAN without spin–orbit coupling or phonons, as the bare bands' conductivity masses, averaged over each edge's carriers at 300 K", "program": "The DFT code and BoltzTraP2 26.3.1", "known_error": "Our tests don't cover masses that fail their checks, or that are from a gap under 0.1 eV."}, "notes": ["In reality an actinide's 5f bands are much changed by spin–orbit coupling and by correlation, which are left out, so the figures for any edge that is made of them are only a rough guide.", "The remaining notes are on the crystal's structure and ground state.", "r²SCAN leaves the 4f electron of trivalent Ce at the Fermi level, which can make an insulator a metal. A partly filled 4f shell has several states in r²SCAN, and a calculation can end in one that is up to 0.1 eV per atom above the lowest.", "A partly filled 5f shell has several states in r²SCAN, and a calculation can end in one that is up to 0.1 eV per atom above the lowest, with another gap and another ranking of the magnetic orders. In our tests, r²SCAN's volumes for metals with moments on uranium ran from 4% too small to 7% too large.", "r²SCAN puts the filled 5f levels of uranium too high and the empty ones too low, so the real gap may be much wider than r²SCAN's.", "r²SCAN can choose the wrong magnetic order, or give one to a crystal that really has none."], "caution": "Some of these results are doubtful; see the notes after them.", "values": {"electron_mass_mₑ": null, "hole_mass_mₑ": null}, "structure": {"cell": {"a": 4.158, "c": 10.011}, "sites": [["Ag", "2c", 0.5, 0, 0], ["Ce", "1a", 0, 0, 0.3857], ["U", "1b", 0.5, 0.5, 0.6203], ["O", "2c", 0.5, 0, 0.5053], ["Te", "1a", 0, 0, 0.7977], ["Te", "1b", 0.5, 0.5, 0.2043]], "relaxed_in": "r²SCAN", "starting_structure": "a calculated one from the Open Quantum Materials Database"}, "ground_state": {"method": "r²SCAN", "program": "dft", "energy_above_hull_meV_per_atom": 79, "magnetic_order": "ferromagnetic", "kind_of_order_is_decided_in_this_method": false}, "notes_on_the_results": {"notes": ["Carrier masses, by BoltzTraP2 on the DFT code's bands in r²SCAN without spin–orbit coupling, whose gap is 0.06 eV. They are averaged over the carriers in all of a band edge's valleys at 300 K, with one relaxation time, and over magnetic domains. The figures in these notes are only a guide, and aren't given as values.", "Electrons, whose edge lies at Γ: 1.28 mₑ in the ab plane and 8.79 along c, with a harmonic mean of 1.79. Their density-of-states mass, that of one band with both spins which would hold as many carriers as all their valleys do, is 1.28 mₑ. At the edge's own wavevector, the next band of its spin lies 0.23 eV higher. Among the states within 0.1 eV of the edge, that vertical distance falls to about 0.18 eV. The other spin's edge lies about 0.35 eV higher.", "Holes, whose edge lies at A: 1.76 mₑ in the ab plane and 4.53 along c, with a harmonic mean of 2.21. Their density-of-states mass, that of one band with both spins which would hold as many carriers as all their valleys do, is 2.44 mₑ. At the edge's own wavevector, the next band of its spin lies 0.42 eV lower. Among the states within 0.1 eV of the edge, that vertical distance falls to about 0.31 eV. The other spin's edge lies about 1.45 eV lower.", "With a gap under 0.1 eV the masses are unsure, since a slight error in the levels could close it, or change a light mass greatly.", "The remaining notes are on the crystal's structure and ground state.", "The ground state's moments on uranium are the spins alone, without the orbital moments that spin–orbit coupling brings. The real moments on uranium, and their order, may be quite different, and in many such metals they vanish.", "A distortion to a lower symmetry strains the crystal by up to 1.0% and shifts atoms by up to 0.03 Å, which is averaged out in the structure that is given."]}, "run_times": {"this_property": ["r²SCAN single point with band energies, 7 runs (8 atoms, 540 k-points, spin-polarised): from 5.2 min (bands at 255 k-points) to 8.4 min (bands at 64 k-points) on 16 vCPUs, summing to 46 min.", "BoltzTraP2, band interpolation and Boltzmann transport (8 atoms, 9 bands, 576 irreducible k-points): 40 s on 4 vCPUs (AMD EPYC).", "Together these used 12 vCPU-hours."]}}